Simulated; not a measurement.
{"title": "A matched pair for the selective deposition of Mo: Mo(CO)₆, with EtI as the inhibitor, on Mo(110) and on SiO₂", "precursor": "Mo(CO)₆ [hexacarbonylmolybdenum]", "inhibitor": "EtI [iodoethane]", "co-reactant": "H₂ [hydrogen]", "series": ["Selective deposition: Mo(CO)₆ [hexacarbonylmolybdenum], after each inhibitor, on two surfaces. The first is bare Mo(110), and the second is amorphous SiO₂ with 4.1 OH per nm²"], "method": "Plane-wave PAW DFT, on periodic slabs. Learned potentials quenched any glass and proposed the poses and paths, and r²SCAN+rVV10 refined the lowest, so it gives the structures, bond lengths and charges. The other functionals' energies are single points on those structures, with hybrids only where the slab has a gap. A lower pose or path may exist, and only a few sorts of first reaction were searched. On a layer those were up to three sorts at what is left of the surface, and one attack on the inhibitor.", "known_errors": "Such calculations failed our test of whether they predict a measured selectivity. A kinetic rule, which we fixed beforehand, turned their energies into a call of growth on one surface, on the other, or with no selectivity. It was right for 22 of 50 published cases (44%), where always saying “no selectivity” is right for 25. Of the 25 selective cases it got 6 and had 3 backwards, and it called 9 of the other 25 selective. Where all the functionals agreed it was right for 19 of 38. On 24 further cases it got 11, as does that same guess. This tests the slabs, the energies and that rule together, and says nothing of any one energy's accuracy. The simpler comparisons of rates that are given here weren't tested themselves, and neither they nor the methods' agreement should be read as a forecast of whether or where a film grows. Each surface is one small, ideal patch, which is taken to stay as it is. A rate is that of the most reactive site that was found, however scarce, so a face with few such sites can seem as reactive as one with many. Steps, grain boundaries, dirt, later reactions, the precursor's decomposition in the gas and the growth of nuclei are left out, so a ratio of first steps' rates isn't a film's selectivity. This method's transition states missed our check against measurements: r²SCAN+rVV10 put 18 of 19, mostly of small molecules on silicon and metals, lower against the gas than experiments do, and was off by 0.38 eV on average (76% of their mean size, or 3.7 decades in a rate at 250 °C), and rev-vdW-DF2 by 0.30 eV (59%). A second check judged r²SCAN+rVV10's mean errors by pass marks that we fixed beforehand. Its measurements are mostly of small molecules, and its desorptions mostly of weakly bound ones, near 200 K. The 55 free-energy barriers to desorption from metals were 22% off, mostly too high, which passes, but is no better than guessing one value for all (rev-vdW-DF2 was 30% off, mostly too low, and misses). Without Au and Ag r²SCAN+rVV10's error is 32%, which would miss. The 31 on bare oxides and graphite were 18% off, which passes (rev-vdW-DF2 was 29% off, and misses). The 20 prefactors of desorption were 1.5 decades off, mostly too high, which only just passes, but is no better than guessing one value for all. The 16 free-energy barriers to a first reaction on metals were 26% off, mostly too low, which misses (rev-vdW-DF2 was 26% off, mostly too low, and misses). The 14 free-energy barriers to a layer's decomposition on metals were 51% off, mostly too high, which misses, and is no better than guessing one value for all (rev-vdW-DF2 was 50% off, and misses). The worst was four times too high, in a perfect layer that left its fragments no free site, and 3 more layers gave no value. The 10 chances that a precursor reacts at a collision were 4.2 decades off, too high in 8, which misses, and is no better than guessing one value for all (rev-vdW-DF2 was 4.0 decades off, too high in 8, and misses). About half of those references are our estimates from the dose that saturates a face, whereas the calculation is for its best site. The 12 chances that H₂ or CH₄ reacts at a collision with a metal were 1.6 decades off, too high in 12, which passes (rev-vdW-DF2 was 1.0 decades off, too high in 10, and passes). The 43 full layers' densities were 27% off, which misses. On metals the outcome was right for 42 of 43 molecules that react on heating, and 18 of 27 that leave whole, which misses. Another 5 of its slowest cases hadn't ended. No rate was checked for a precursor of Mo, Ru or Hf, on a native oxide, or for any precursor on a layer. The SiO₂ slab isn't in its lowest form. The values here count from the slab as it was prepared, unless they say otherwise.", "definitions": "Energies are electronic ones, in eV, with no zero-point term. A binding energy, a top and a reaction energy count from the surface and the molecule apart, and are negative where they lie lower. A reaction's top is its highest saddle, or what stands in for one, and its products may lie higher still. Its barrier is that top above the whole molecule's bound state, as it's given. No barrier was searched between that state and the gas or a path's start, so the desorption barrier is taken as the binding's size. A reaction's values are those of the site where its path was followed, and its product may lie lower at another. A table of the fastest reaction's rates takes each method's own fastest at each temperature. But on a layer each reaction's way in from the gas was followed too, and gives the top where it's the harder step. A layer's loss counts from the intact layer, with any co-reactant apart. It's that of one of the better-held molecules, so a weaker one may go sooner, and the last ones later. A method that has no value for it is given r²SCAN+rVV10's in the fates. Those and the uptakes are a freshly dosed layer's, before any co-reactant. A star marks what is bound to the surface, and ·H a molecule or ligand that has taken up a hydrogen.", "rates": {"about": "Rates are by transition-state theory, from each named method's energies on r²SCAN+rVV10's structures, with a value for each temperature. The spread is the range of the methods' logarithms. rev-vdW-DF2 and optB88-vdW are close kin, so their agreement shows little. Gases are ideal, with their translation, rigid rotation, symmetry number and spin. Calculated vibrations are r²SCAN+rVV10's harmonic ones, of the whole molecule and of the surface's light atoms that it engages. A small imaginary one counts as real, and any under 50 cm⁻¹ is raised to that. Estimated vibrations come from a rule of ours, which turns a gas's rigid motions into soft vibrations and is fitted to calculated ones, so their prefactors are only typical ones. On 919 calculated states, most of them outside that fit, it misses the free energy's thermal part by 12% on average (about 13-fold in a rate at 280 °C), and by far more with bulky ligands, so it's shifted to match a like calculated state where there is one. For a bulky precursor that is bonded or reacting on an insulator's layer, that shift instead comes from fits of ours to how tightly its structure is held, made on about 4,000 calculated states. With each face left out in turn, they miss those states' thermal part by 5% on average (about threefold in a rate at 250 °C). They're less sure in the most crowded states, and at a top that is no saddle. On a conductor's layer the same fits are used, and are less sure, since they were made on insulators. They're corrected there by half of their mean miss on the clean face, for that precursor or else for others. Every site is taken to cover 0.2 nm², to match the calculated one, to ignore its neighbours and to trap each molecule that strikes it while it's empty. Desorption follows from that by detailed balance. “At once” marks a constant over kT/h, about 10¹³ s⁻¹, where this theory fails and no spread is given. A reaction's rate is how fast an unreacted site is converted for good, if that were its only reaction. A product can fall back until its by-product leaves, or until a further step uses it up, which is assumed to take a second. Only the time that a site spends unreacted is counted, unless a reaction's note says otherwise, so a rate can exceed that step's. A layer's group that leaves as a molecule counts as lost only once it's in the gas. The rate includes the wait for a molecule, so it can't exceed the collisions, and methods that all reach that limit may still differ on the barrier. Tunnelling, other conformers and a weakly bound molecule's free gliding are left out, so the spread isn't the whole error. These are single steps on an ideal face, and not rates of growth.", "celsius": [150, 250, 350], "pressures_Pa": {"precursor": 10, "inhibitor": 100, "co-reactant": 100}}, "surfaces": {"Mo(110)": {"is": "bare Mo(110)", "work_function_eV": {"r²SCAN+rVV10": 4.74}}, "SiO₂": {"is": "amorphous SiO₂ with 4.1 OH per nm²", "note": "This is one patch of 1.5 nm² of one glass, whose sites differ from each other and from other patches'. It has strained small rings, and hollows about 5 Å deep.", "slab's_band_edges_from_the_vacuum_eV": {"r²SCAN+rVV10": {"highest_filled": -8.15, "lowest_empty": -1.93}, "HSE06-D3(BJ)": {"highest_filled": -9.09, "lowest_empty": -1.75}}}}, "precursor_on_the_clean_surfaces": {"Mo(110)": {"cell": "1.12 nm², 64 atoms before the gas, 3×3 k-points and 540 eV", "doubts": ["Some of these results are doubtful; see the notes after them."], "whole_molecule": {"held_by": "9 bonds between its C and the face's Mo, 4 bonds between its Mo and the face's Mo and 5 bonds between its O and the face's Mo", "shortest_distances_Å": {"its C to the face's Mo": 2.02, "its Mo to the face's Mo": 2.69, "its O to the face's Mo": 2.12}, "its_most_stretched_bond": "Mo–C, by 22%", "bader_charge_of_the_bound_molecule_e": -3.18, "binding_energy_eV": {"r²SCAN+rVV10": -5.35, "rev-vdW-DF2": -4.77, "optB88-vdW": -4.51, "spread": "0.84 eV (16%)"}, "vibrations": "calculated", "desorption": {"log10_prefactor_per_second_at_250_C": 20.0, "log10_rate_constant_per_second": {"r²SCAN+rVV10": [-44.3, -32.0, -23.7], "rev-vdW-DF2": [-37.4, -26.4, -19.0], "optB88-vdW": [-34.3, -23.9, -16.9], "spread": [10.0, 8.1, 6.8]}}}, "fastest_reaction_by_r²SCAN+rVV10_at_250_C": {"equation": "Mo(CO)₆ → Mo(CO)₅* + CO*", "doubts": ["Some of these results are doubtful; see the notes after them."], "sort": "scission of its Mo–CO bond", "lengths_at_its_top_Å": {"Mo–C, parting": 2.7}, "bader_charge_of_the_gas's_atoms_at_its_end_e": -3.06, "reaction_energy_eV": {"r²SCAN+rVV10": -5.92, "rev-vdW-DF2": -5.3, "optB88-vdW": -5.03, "spread": "0.89 eV (15%)"}, "vibrations": "calculated", "log10_prefactor_per_second_at_250_C": 12.5, "notes_on_the_results": {"doubts": ["One of its bonds parts where no saddle was located, so its saddle is that of another stage.", "Its reaction energy is that of a lower form of the product, to which no way was calculated."]}}, "notes_on_the_results": {"doubts": ["The bound molecule has a bond far longer than in the gas (Mo–C, by 22%), so it's only loosely called whole."]}}, "SiO₂": {"cell": "1.45 nm², 101 atoms before the gas, 1×1 k-points and 540 eV", "whole_molecule": {"held_by": "2 hydrogen bonds between its O and the face's H", "shortest_distances_Å": {"its O to the face's H": 1.9}, "bader_charge_of_the_bound_molecule_e": 0.0, "binding_energy_eV": {"r²SCAN+rVV10": -0.76, "rev-vdW-DF2": -0.64, "optB88-vdW": -0.95, "HSE06-D3(BJ)": -0.89, "ωB97M-V": -0.78, "spread": "0.31 eV (41%)"}, "vibrations": "calculated", "desorption": {"log10_prefactor_per_second_at_250_C": 17.6, "log10_rate_constant_per_second": {"r²SCAN+rVV10": [9.9, 11.4, 12.3], "rev-vdW-DF2": [11.3, 12.5, "at once"], "optB88-vdW": [7.5, 9.5, 10.8], "HSE06-D3(BJ)": [8.3, 10.1, 11.3], "ωB97M-V": [9.6, 11.1, 12.2], "spread": [3.8, 3.0, null]}}}, "fastest_reaction_by_r²SCAN+rVV10_at_250_C": {"equation": "Mo(CO)₆ → Mo(CO)₅* + CO", "sort": "loss of its CO to the gas", "lengths_at_its_top_Å": {"Mo–C, parting": 3.02, "Mo–O, forming": 2.88}, "reaction_energy_with_the_by_product_in_the_gas_eV": {"r²SCAN+rVV10": 0.25, "rev-vdW-DF2": 0.41, "optB88-vdW": 0.06, "HSE06-D3(BJ)": 0.16, "ωB97M-V": 0.05, "spread": "0.36 eV (144%)"}, "desorption_barrier_of_the_by_product_eV": {"r²SCAN+rVV10": 0.11, "rev-vdW-DF2": 0.09, "optB88-vdW": 0.14, "HSE06-D3(BJ)": 0.12, "ωB97M-V": 0.11, "spread": "0.05 eV (45%)"}, "vibrations": "calculated", "log10_prefactor_per_second_at_250_C": 13.3}}}, "inhibitor_on_the_clean_surfaces": {"Mo(110)": {"cell": "1.12 nm², 64 atoms before the gas, 3×3 k-points and 510 eV", "whole_molecule": {"held_by": "2 bonds between its I and the face's Mo", "shortest_distances_Å": {"its I to the face's Mo": 2.8}, "its_most_stretched_bond": "C–I, by 5%", "bader_charge_of_the_bound_molecule_e": -0.11, "binding_energy_eV": {"r²SCAN+rVV10": -1.56, "rev-vdW-DF2": -1.41, "optB88-vdW": -1.4, "spread": "0.16 eV (10%)"}, "vibrations": "calculated", "desorption": {"log10_prefactor_per_second_at_250_C": 16.2, "log10_rate_constant_per_second": {"r²SCAN+rVV10": [-1.4, 2.0, 4.3], "rev-vdW-DF2": [0.4, 3.4, 5.5], "optB88-vdW": [0.5, 3.5, 5.5], "spread": [1.9, 1.5, 1.2]}}}, "fastest_reaction_by_r²SCAN+rVV10_at_250_C": {"equation": "EtI → I* + C₂H₅*", "doubts": ["Some of these results are doubtful; see the notes after them."], "sort": "scission of its C–I bond", "lengths_at_its_top_Å": {"C–I, parting": 2.59}, "bader_charge_of_the_gas's_atoms_at_its_end_e": -1.0, "reaction_energy_eV": {"r²SCAN+rVV10": -3.74, "rev-vdW-DF2": -3.37, "optB88-vdW": -3.26, "spread": "0.48 eV (13%)"}, "vibrations": "calculated and estimated", "log10_prefactor_per_second_at_250_C": 11.9, "notes_on_the_results": {"doubts": ["Another proposed path, which might be lower, came to nothing in DFT."]}}, "other_reactions": [{"equation": "EtI → C₂H₅* + I*", "r²SCAN+rVV10": {"reaction_energy_eV": -3.74}, "notes_on_the_results": {"doubts": ["No path was found."]}}]}, "SiO₂": {"cell": "1.45 nm², 101 atoms before the gas, 1×1 k-points and 540 eV", "whole_molecule": {"held_by": "1 hydrogen bond between its I and the face's H", "shortest_distances_Å": {"its I to the face's H": 2.71}, "bader_charge_of_the_bound_molecule_e": 0.06, "binding_energy_eV": {"r²SCAN+rVV10": -0.75, "rev-vdW-DF2": -0.73, "optB88-vdW": -0.93, "HSE06-D3(BJ)": -0.88, "ωB97M-V": -0.76, "spread": "0.20 eV (27%)"}, "vibrations": "calculated", "desorption": {"log10_prefactor_per_second_at_250_C": 16.2, "log10_rate_constant_per_second": {"r²SCAN+rVV10": [8.6, 10.1, 11.1], "rev-vdW-DF2": [8.9, 10.3, 11.3], "optB88-vdW": [6.5, 8.4, 9.6], "HSE06-D3(BJ)": [7.0, 8.8, 10.0], "ωB97M-V": [8.5, 10.0, 11.0], "spread": [2.4, 1.9, 1.7]}}}, "fastest_reaction_by_r²SCAN+rVV10_at_250_C": {"equation": "O–H* + EtI → O–C₂H₅* + HI", "sort": "exchange of its I with the face's O–H", "lengths_at_its_top_Å": {"O–H, parting": 0.99, "C–I, parting": 3.26, "H–I, forming": 2.37, "C–O, forming": 2.37}, "reaction_energy_with_the_by_product_in_the_gas_eV": {"r²SCAN+rVV10": 0.35, "rev-vdW-DF2": 0.32, "optB88-vdW": 0.27, "HSE06-D3(BJ)": 0.33, "spread": "0.08 eV (23%)"}, "desorption_barrier_of_the_by_product_eV": {"r²SCAN+rVV10": 0.52, "rev-vdW-DF2": 0.5, "optB88-vdW": 0.58, "HSE06-D3(BJ)": 0.61, "spread": "0.11 eV (21%)"}, "vibrations": "calculated", "log10_prefactor_per_second_at_250_C": 12.9}}}, "inhibitor_layers": {"Mo(110)": {"form": "a layer of C₂H₅ and I from EtI, held by C–Mo bonds (EtI → C₂H₅* + I*)", "molecules_in_the_cell": 4, "molecules_per_nm2": 2.6, "height_Å": 3.4, "bonds_to_the_face_of_its_largest_fragment": {"C–Mo": {"for_each_molecule": 4.0, "mean_Å": 2.45}}, "share_of_the_face_hidden_from_above": 0.79, "widest_opening_from_above_Å": 2.0, "energy_of_adding_the_first_eV": {"r²SCAN+rVV10": -3.95, "rev-vdW-DF2": -3.59, "optB88-vdW": -3.47, "spread": "0.48 eV (12%)"}, "loss_by_heat": {"equation": "C₂H₅* → C₂H₄ + H*", "doubts": ["Some of these results are doubtful; see the notes after them."], "note": "In r²SCAN+rVV10 its top is crossed far faster than this, and the rate is set by the escape of what leaves.", "reaction_energy_with_the_by_product_adsorbed_eV": {"r²SCAN+rVV10": -0.01, "rev-vdW-DF2": 0.0, "optB88-vdW": 0.03, "spread": "0.04 eV"}, "reaction_energy_with_the_by_product_in_the_gas_eV": {"r²SCAN+rVV10": 1.22, "rev-vdW-DF2": 1.07, "optB88-vdW": 1.03, "spread": "0.19 eV (16%)"}, "vibrations": "calculated", "log10_rate_per_molecule_per_second": {"r²SCAN+rVV10": [3.1, 5.8, 7.6], "rev-vdW-DF2": [5.0, 7.3, 8.8], "optB88-vdW": [5.8, 7.9, 9.3], "spread": [2.7, 2.1, 1.7]}, "notes_on_the_results": {"doubts": ["The layer is crowded, in that its weakest molecule gains 0.7 eV less than a lone one in r²SCAN+rVV10. Any one molecule's loss can relieve that, so a fast loss may only thin the layer."]}}, "loss_by_H₂": {"equation": "C₂H₅* + H₂ → C₂H₆ + H*", "doubts": ["Some of these results are doubtful; see the notes after them."], "reaction_energy_with_the_by_product_in_the_gas_eV": {"r²SCAN+rVV10": -0.51, "rev-vdW-DF2": -0.5, "optB88-vdW": -0.5, "spread": "0.01 eV (2%)"}, "vibrations": "calculated", "log10_rate_per_molecule_per_second": {"r²SCAN+rVV10": [-4.0, -1.0, 0.0], "rev-vdW-DF2": [-3.0, -1.3, -0.4], "optB88-vdW": [-3.1, -1.3, -0.4], "spread": [1.0, 0.3, 0.4]}, "notes_on_the_results": {"doubts": ["Its saddle is very loose, or another motion's.", "The layer is crowded, in that its weakest molecule gains 0.7 eV less than a lone one in r²SCAN+rVV10. Any one molecule's loss can relieve that, so a fast loss may only thin the layer."]}}}, "SiO₂": {"no_layer": "No layer was built, since by r²SCAN+rVV10 the whole molecule leaves within a second even at 100 °C, and no reaction that was found would leave a lasting product within an hour at 1 kPa and up to 400 °C."}}, "precursor_on_a_full_layer": {"Mo(110)": {"note": "These take the layer as given, though r²SCAN+rVV10 doesn't show it to stay at 150 or 250 or 350 °C.", "cell": "1.54 nm², with 120 atoms in the slab and its layer, 2×2 k-points and a cutoff of 540 eV", "doubts": ["Some of these results are doubtful; see the notes after them."], "not_searched": ["No attack on the inhibitor was searched, since none of the usual sorts suits it and this precursor.", "The products of scission of its Mo–CO bond didn't keep their bonds as DFT relaxed them."], "whole_molecule": {"held_by": "bonding of its O to the face's Mo", "shortest_distances_Å": {"its O to the face's Mo": 2.21}, "height_of_its_Mo_above_the_undisturbed_layer's_highest_heavy_atom_Å": 2.7, "bader_charge_of_the_bound_molecule_e": -0.25, "binding_energy_eV": {"r²SCAN+rVV10": -0.56, "rev-vdW-DF2": -0.4, "optB88-vdW": -0.64, "spread": "0.24 eV (43%)"}, "vibrations": "estimated", "desorption": {"log10_prefactor_per_second_at_250_C": 16.9, "log10_rate_constant_per_second": {"r²SCAN+rVV10": [10.5, 11.7, 12.5], "rev-vdW-DF2": [12.5, "at once", "at once"], "optB88-vdW": [9.6, 11.0, 11.9], "spread": [2.9, null, null]}}}, "notes_on_the_results": {"doubts": ["The whole precursor binds more strongly once it has entered between the inhibitors, which is listed as a reaction.", "The search moved inhibitors by up to 2.4 Å across the face, and the energies include that. No barrier to those moves was calculated, so the layer may block more than this shows."]}}}, "precursor_on_a_layer_with_one_molecule_missing": {"Mo(110)": {"note": "These take the layer as given, though r²SCAN+rVV10 doesn't show it to stay at 150 or 250 or 350 °C.", "cell": "1.54 nm², with 112 atoms in the slab and its layer, 2×2 k-points and a cutoff of 540 eV", "not_searched": ["No attack on the inhibitor was searched, since none of the usual sorts suits it and this precursor."], "whole_molecule": {"held_by": "bonding of its O to the face's Mo", "shortest_distances_Å": {"its O to the face's Mo": 2.22}, "height_of_its_Mo_above_the_undisturbed_layer's_highest_heavy_atom_Å": 2.8, "bader_charge_of_the_bound_molecule_e": -0.22, "binding_energy_eV": {"r²SCAN+rVV10": -0.68, "rev-vdW-DF2": -0.53, "optB88-vdW": -0.72, "spread": "0.19 eV (28%)"}, "vibrations": "estimated", "desorption": {"log10_prefactor_per_second_at_250_C": 16.8, "log10_rate_constant_per_second": {"r²SCAN+rVV10": [9.0, 10.5, 11.5], "rev-vdW-DF2": [10.8, 12.0, 12.8], "optB88-vdW": [8.6, 10.2, 11.3], "spread": [2.2, 1.8, 1.5]}}}, "notes_on_the_results": {"doubts": ["The whole precursor binds more strongly once it has entered between the inhibitors, which is listed as a reaction."]}}}, "comparison": {"about": "These are calculated steps on ideal slabs, and no forecast of whether or where a film grows, even where the methods agree. A rule that we built on such steps called 22 of 50 published cases of selective deposition rightly (44%), where always saying “no selectivity” gets 25. What follows comes from the same states as the rates above. The precursor's uptake is how often an empty site gains it for at least a second. Where the bound molecule stays that long, every collision is assumed to count, less any that a calculated saddle before that state turns back. Otherwise it's the collisions times the chance of its likeliest reaction that leaves its central atom there. It has a range where a product can fall back or carry that atom off, or where the whole molecule, if it ignored its neighbours, would fill most sites but leaves within a second, as the further step that uses that state up takes a second or no time. Where r²SCAN+rVV10 has a by-product leave within that second, its calculated exit is the further step, and gives no range. By our own criterion the inhibitor stays where a lone molecule takes the layer's form within 100 s at 100 Pa, and then can't return to the gas within a second. A form that loses an H to a metal, or an acidic one to a bare metallic nitride's N or a metal's adsorbed O (whose hop to the metal is assumed), stays instead unless it's over 0.2 eV uphill in free energy, with that H adsorbed or gone as H₂ at 0.1 Pa, and always where we lack the H's energy. The layer is then taken to be complete, unless heat removes one of its molecules, or takes one over the top of a scission on a metal (other than a β hydrogen's), within a second, which may only thin it, and the precursor then has no rate. Nor has it where a form that wouldn't last crosses such a top, or loses one of two fragments other than H, sooner than it returns to the gas. Otherwise, where no form stays the surface is taken to be clean, though a few molecules may still break there, and where only another form does, whose layer wasn't calculated, the precursor has no rate. A layer is full by our own cut-off on what a further molecule gains, and a missing molecule's site is as it was before the inhibitor came. Further bonds, cross-links and reactions of a molecule's leftover ligands are left out, and only a few sorts of loss were searched. A form that has given off a by-product is assumed not to return, though on a hydroxylated oxide it might, by taking a neighbouring OH's proton.", "the_inhibitor's_fate": {"Mo(110)": {"r²SCAN+rVV10": ["thins or decomposes", "thins or decomposes", "thins or decomposes"], "rev-vdW-DF2": ["thins or decomposes", "thins or decomposes", "thins or decomposes"], "optB88-vdW": ["thins or decomposes", "thins or decomposes", "thins or decomposes"]}, "SiO₂": {"r²SCAN+rVV10": ["reacts too slowly to stay", "reacts too slowly to stay", "reacts too slowly to stay"], "rev-vdW-DF2": ["reacts too slowly to stay", "reacts too slowly to stay", "reacts too slowly to stay"], "optB88-vdW": ["reacts too slowly to stay", "reacts too slowly to stay", "reacts too slowly to stay"], "HSE06-D3(BJ)": ["reacts too slowly to stay", "reacts too slowly to stay", "reacts too slowly to stay"]}}, "log10_of_the_precursor's_uptake_on_Mo(110)_over_that_on_SiO₂": {"without the inhibitor": {"r²SCAN+rVV10": [9.9, 8.8, 8.1], "rev-vdW-DF2": [11.6, 10.3, 9.3], "optB88-vdW": [7.1, 6.6, 6.2], "spread": [4.5, 3.7, 3.1]}}, "at_250_C": {"the inhibitor": "By r²SCAN+rVV10, on Mo(110) the inhibitor thins or decomposes, and on SiO₂ it reacts too slowly to stay. On Mo(110) heat removes a better-held molecule of the layer in about 10^-6 s (C₂H₅* → C₂H₄ + H*, +1.2 eV), which may only thin it, as it's crowded. What that leaves can differ from the calculated gap. On Mo(110) H₂ removes a better-held molecule of the layer in very roughly 10^1 s (C₂H₅* + H₂ → C₂H₆ + H*, -0.5 eV), which may only thin it, as it's crowded. What that leaves can differ from the calculated gap.", "without the inhibitor": "By r²SCAN+rVV10, on Mo(110) the precursor binds by 5.4 eV and stays, and is assumed to be taken up at every collision, which is an upper limit, as any barrier on its way in is left out. On Mo(110) its bound state already has a bond far longer than in the gas, and so is partly reacted. On SiO₂ the precursor is taken up by reacting (Mo(CO)₆ → Mo(CO)₅* + CO), at about 10^-5 s⁻¹. Its calculated uptake is at least tenfold faster on Mo(110) by all 3 methods."}}, "run_times": {"about": "Measured hours of all the calculations that this pair draws on, most of which other records share. A card is a GPU.", "programs": ["dft", "dft", "PET-MAD-S 1.6.0", "simple-dftd3 1.7"], "r²SCAN+rVV10": {"core_hours": 1716.69}, "rev-vdW-DF2": {"core_hours": 143.59}, "optB88-vdW": {"core_hours": 154.02}, "HSE06-D3(BJ)": {"core_hours": 4.22, "card_hours": 0.03}, "ωB97M-V": {"core_hours": 2.12, "card_hours": 0.07}, "searches, and other runs": {"core_hours": 328.27, "card_hours": 0.15}}}